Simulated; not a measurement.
{"formula": "Mg2Ir5B2As", "space_group": "P4/mbm", "property": "Seebeck coefficient against doping and temperature", "of": {"carriers": "electrons"}, "method": {"name": "Boltzmann equation at a constant relaxation time, on HSE06's bands with spin–orbit coupling, as our own script fitted them to its levels and r²SCAN's", "program": "The DFT code and BoltzTraP2 26.3.1", "known_error": "In our tests on five undoped semimetals at 300 K, it had the wrong sign in two, and missed the measured coefficients by 8 to 79 μV/K, while it gave another, Fe₂VAl, a false gap of about 1 eV. In later tests with the DFT code on ScAs and WSi₂, whose bands overlap by over 1 eV, it had the right signs, and missed their small coefficients by up to 7 μV/K. Our only test on a doped crystal whose bands overlap by over 0.1 eV in r²SCAN was Cu₃SbSe₄, which is really a semiconductor, and there it missed measured coefficients by up to 370 μV/K."}, "notes": ["Each mass is that of one parabolic band with as many electrons and the same conductivity or Seebeck coefficient. Those are of the electrons alone, and count the undoped crystal's own among them.", "The values without an axis are for grains of all orientations side by side.", "While one sign of carrier conducts, the coefficient depends on how the relaxation time changes with energy, and not on its length. The second set of values has scattering in proportion to the density of states, which in doped crystals missed measurements by more, nearly always falling short, and sometimes had the wrong sign. Among undoped semimetals it had the measured sign in CoSi, NbP, NbAs, TaAs and ScAs, but on r²SCAN's bands not in Fe₂VAl.", "Doping only moves the Fermi level in the static crystal's bands, which is crude at 10²¹ per cm³. Phonon drag and polarons are left out, and whether the crystal can be so doped or so heated isn't calculated."], "caution": "Some of these results are doubtful; see the notes after them.", "structure": {"cell": {"a": 9.393, "c": 2.963}, "sites": [["Mg", "4g", 0.1747, 0.6747, 0], ["Ir", "2c", 0, 0.5, 0.5], ["Ir", "8j", 0.0734, 0.215, 0.5], ["B", "4g", 0.3748, 0.8748, 0], ["As", "2a", 0, 0, 0]], "relaxed_in": "r²SCAN", "starting_structure": "a calculated one from the Materials Project"}, "values": {"seebeck_coefficient_microvolt_per_K": null}, "ground_state": {"method": "r²SCAN", "program": "dft", "energy_above_hull_meV_per_atom": 22, "magnetic_order": "none"}, "notes_on_the_results": {"notes": ["The interpolation misses further points by about 12 meV, which is more than our check allows. So the figures are only a guide, and aren't counted as this crystal's values.", "The bands are r²SCAN's, corrected by a fit to HSE06's own levels at 63 k-points. Near the edges the fit misses a point that is left out of it by about 25 meV, on average.", "The bands have an overlap of 1.16 eV, against an overlap of 1.01 eV in r²SCAN with spin–orbit coupling. A narrow gap or an overlap can change much with the method, and these results with it.", "Within 0.3 eV of their bottom, the conduction bands have minima at a point near k = (0.02, 0, 0.2) (2 valleys) and at a point near k = (0.33, 0.33, 0.27) (8 valleys, 0.29 eV higher). Here k is in the reciprocal axes of the conventional cell. Near the valence band's top the fit misses one of HSE06's own levels by 42 meV. Valleys with a barrier of under 15 meV between them count as one.", "BoltzTraP2 interpolated the bands from 635 k-points that symmetry leaves distinct, and misses further points in and around the overlap by about 12 meV.", "If the real crystal has a gap, even HSE06 may leave it too narrow or closed, since the structure was relaxed without one, which can move the bonds that set it.", "The undoped crystal's own electrons and holes change the coefficient by 10 μV/K or more up to 10²¹ per cm³ at 300 K, up to 10²¹ at 600 K and up to 10²¹ at 900 K, and the second set's often at heavier doping and lower temperature too. Those values hang on the overlap, and on giving electrons and holes the same relaxation time.", "The undoped values hang on the overlap, and the coefficient above all on the assumption that electrons and holes have the same relaxation time.", "The highest power factor is sought among the dopings of 10¹⁷ to 10²¹ per cm³ that give the coefficient the carriers' own sign, and leave the Fermi level within 0.5 eV of the overlap. At 300, 600 and 900 K it is still rising at one of those limits. At 300, 600 and 900 K its coefficient is under 100 μV/K in size, so the carriers' own conduction of heat would leave a poor thermoelectric."]}, "run_times": {"this_property": ["r²SCAN+SOC single point with band energies, 19 runs (20 atoms, 224 k-points): from 40 s (bands at 4 k-points) to 1.8 min (bands at 52 k-points) on 16 vCPUs, summing to 19 min.", "Gaussian-process model of a hybrid's correction to the bands, 5 runs: 2 to 3 s each on 4 vCPUs (Intel Xeon), summing to 11 s.", "HSE06+SOC single point with band energies, 9 runs (20 atoms, 20 k-points, bands at 6 k-points, light settings): 46 to 85 s each on 32 vCPUs (AMD EPYC), summing to 10 min.", "BoltzTraP2, band interpolation and Boltzmann transport (20 atoms, 22 bands, 635 irreducible k-points): 12 s on 4 vCPUs (Intel Xeon).", "BoltzTraP2, band interpolation and search for valleys (20 atoms, 22 bands, 635 irreducible k-points): 7 s on 4 vCPUs (Intel Xeon).", "Together these used 11 vCPU-hours."]}}